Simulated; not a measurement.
{"series": "Fe adatoms at steps of Re", "what_changes": "the step", "about": "These values are gathered from the members' own records, and the series may have further members that aren't given here. A pair of members is compared in the methods that have both. The methods disagree on it if two put it in opposite orders, each by more than any stated margin, and it's otherwise too close to tell if one is within that margin. Signs are counted likewise. A percentage is null where the mean size is within the margin. Agreement between methods doesn't show that they're right.", "quantities": [{"quantity": "barrier for hopping along the step's foot, in eV", "methods_and_checks": ["Plane-wave PAW in the DFT code. Sites and paths were searched on a learned potential that was corrected to each member's first method, and were converged in every semilocal one, while any hybrid's values are single points. The steps lie only four to six rows apart, and wider terraces weren't tried. That, the slab's thinness and its k-mesh can each move a small value by a large part of itself. A barrier for hopping is the highest saddle on the lowest route that was found from the adatom's lowest site to a copy of it, less that site's energy. Against 5 measured barriers along steps, r²SCAN+rVV10's median error is 35% (0.27 eV), and against 10 measured Ehrlich–Schwoebel barriers it is 0.15 eV (120% of their mean size), with 0.68 eV the worst. PBEsol's are 39% and 136%, and RPBE's 30% and 98%. Always guessing the median measured value would err by 18% and 0.05 eV (44%), so both miss our marks. It was noticed afterwards that one measured descent probably counts from a trap at the step's brink. Counted so, r²SCAN+rVV10's median error falls to 0.10 eV (85%), which still misses. Real steps have kinks, at which descent can be easier."], "members": [{"member": "a B step (with a triangular microfacet) of Re(0001)", "note": "Its own record lists a doubt.", "r²SCAN+rVV10": 0.436, "PBEsol": 0.33, "RPBE": 0.343}, {"member": "an A step (with a square microfacet) of Re(0001)", "r²SCAN+rVV10": 0.637, "PBEsol": 0.843, "RPBE": 0.696}], "agreement": {"margin": 0.02, "all methods": {"on_each_member's_sign": {"agree": 2, "disagree": 0}, "on_each_pair's_order": {"agree": 1, "disagree": 0}}, "PBEsol against r²SCAN+rVV10": {"on_each_member's_sign": {"agree": 2, "disagree": 0}, "on_each_pair's_order": {"agree": 1, "disagree": 0}, "mean_difference": 0.05, "mean_absolute_difference_as_percent_of_the_mean_size": 29.1, "mean_absolute_difference_in_changes_between_members_as_percent_of_their_mean_size": 155.2}, "RPBE against r²SCAN+rVV10": {"on_each_member's_sign": {"agree": 2, "disagree": 0}, "on_each_pair's_order": {"agree": 1, "disagree": 0}, "mean_difference": -0.017, "mean_absolute_difference_as_percent_of_the_mean_size": 14.2, "mean_absolute_difference_in_changes_between_members_as_percent_of_their_mean_size": 75.6}}}, {"quantity": "Ehrlich–Schwoebel barrier, by exchange, in eV", "methods_and_checks": ["Plane-wave PAW in the DFT code. Sites and paths were searched on a learned potential that was corrected to each member's first method, and were converged in every semilocal one, while any hybrid's values are single points. The steps lie only four to six rows apart, and wider terraces weren't tried. That, the slab's thinness and its k-mesh can each move a small value by a large part of itself. An Ehrlich–Schwoebel barrier is the descent's saddle less that of the terrace's hop. Against 5 measured barriers along steps, r²SCAN+rVV10's median error is 35% (0.27 eV), and against 10 measured Ehrlich–Schwoebel barriers it is 0.15 eV (120% of their mean size), with 0.68 eV the worst. PBEsol's are 39% and 136%, and RPBE's 30% and 98%. Always guessing the median measured value would err by 18% and 0.05 eV (44%), so both miss our marks. It was noticed afterwards that one measured descent probably counts from a trap at the step's brink. Counted so, r²SCAN+rVV10's median error falls to 0.10 eV (85%), which still misses. Real steps have kinks, at which descent can be easier."], "members": [{"member": "a B step (with a triangular microfacet) of Re(0001)", "note": "Its own record lists a doubt.", "r²SCAN+rVV10": 0.833, "PBEsol": 0.682, "RPBE": 0.757}, {"member": "an A step (with a square microfacet) of Re(0001)", "r²SCAN+rVV10": 0.603, "PBEsol": 0.469, "RPBE": 0.573}], "agreement": {"margin": 0.02, "all methods": {"on_each_member's_sign": {"agree": 2, "disagree": 0}, "on_each_pair's_order": {"agree": 1, "disagree": 0}}, "PBEsol against r²SCAN+rVV10": {"on_each_member's_sign": {"agree": 2, "disagree": 0}, "on_each_pair's_order": {"agree": 1, "disagree": 0}, "mean_difference": -0.142, "mean_absolute_difference_as_percent_of_the_mean_size": 19.8, "mean_absolute_difference_in_changes_between_members_as_percent_of_their_mean_size": 7.4}, "RPBE against r²SCAN+rVV10": {"on_each_member's_sign": {"agree": 2, "disagree": 0}, "on_each_pair's_order": {"agree": 1, "disagree": 0}, "mean_difference": -0.053, "mean_absolute_difference_as_percent_of_the_mean_size": 7.4, "mean_absolute_difference_in_changes_between_members_as_percent_of_their_mean_size": 20.0}}}, {"quantity": "energy at the step's foot, from the terrace, in eV", "methods_and_checks": ["Plane-wave PAW in the DFT code. Sites and paths were searched on a learned potential that was corrected to each member's first method, and were converged in every semilocal one, while any hybrid's values are single points. The steps lie only four to six rows apart, and wider terraces weren't tried. That, the slab's thinness and its k-mesh can each move a small value by a large part of itself. It is negative where the step's foot binds the adatom more strongly than the terrace does. It wasn't checked against measurements."], "members": [{"member": "a B step (with a triangular microfacet) of Re(0001)", "note": "Its own record lists a doubt.", "r²SCAN+rVV10": -0.612, "PBEsol": -0.606, "RPBE": -0.474}, {"member": "an A step (with a square microfacet) of Re(0001)", "r²SCAN+rVV10": -0.832, "PBEsol": -0.949, "RPBE": -0.769}], "agreement": {"margin": 0.02, "all methods": {"on_each_member's_sign": {"agree": 2, "disagree": 0}, "on_each_pair's_order": {"agree": 1, "disagree": 0}}, "PBEsol against r²SCAN+rVV10": {"on_each_member's_sign": {"agree": 2, "disagree": 0}, "on_each_pair's_order": {"agree": 1, "disagree": 0}, "mean_difference": -0.0555, "mean_absolute_difference_as_percent_of_the_mean_size": 8.5, "mean_absolute_difference_in_changes_between_members_as_percent_of_their_mean_size": 55.9}, "RPBE against r²SCAN+rVV10": {"on_each_member's_sign": {"agree": 2, "disagree": 0}, "on_each_pair's_order": {"agree": 1, "disagree": 0}, "mean_difference": 0.1, "mean_absolute_difference_as_percent_of_the_mean_size": 13.9, "mean_absolute_difference_in_changes_between_members_as_percent_of_their_mean_size": 34.1}}}, {"quantity": "adsorption energy at the step's foot, in eV", "methods_and_checks": ["Plane-wave PAW in the DFT code. Sites and paths were searched on a learned potential that was corrected to each member's first method, and were converged in every semilocal one, while any hybrid's values are single points. The steps lie only four to six rows apart, and wider terraces weren't tried. That, the slab's thinness and its k-mesh can each move a small value by a large part of itself. An adsorption energy is from the clean slab and the free atom, and is negative where the atom binds. Against 26 measured adsorption energies of metal atoms, nearly all on metals, r²SCAN+rVV10's median error is 26% (0.53 eV; always guessing the measured median gives 15%), and it binds too strongly in 21. That misses our mark of 10%."], "members": [{"member": "a B step (with a triangular microfacet) of Re(0001)", "note": "Its own record lists a doubt.", "r²SCAN+rVV10": -4.84, "PBEsol": -5.412, "RPBE": -4.175}, {"member": "an A step (with a square microfacet) of Re(0001)", "r²SCAN+rVV10": -5.125, "PBEsol": -5.845, "RPBE": -4.542}], "agreement": {"margin": 0.02, "all methods": {"on_each_member's_sign": {"agree": 2, "disagree": 0}, "on_each_pair's_order": {"agree": 1, "disagree": 0}}, "PBEsol against r²SCAN+rVV10": {"on_each_member's_sign": {"agree": 2, "disagree": 0}, "on_each_pair's_order": {"agree": 1, "disagree": 0}, "mean_difference": -0.646, "mean_absolute_difference_as_percent_of_the_mean_size": 13.0, "mean_absolute_difference_in_changes_between_members_as_percent_of_their_mean_size": 51.9}, "RPBE against r²SCAN+rVV10": {"on_each_member's_sign": {"agree": 2, "disagree": 0}, "on_each_pair's_order": {"agree": 1, "disagree": 0}, "mean_difference": 0.624, "mean_absolute_difference_as_percent_of_the_mean_size": 12.5, "mean_absolute_difference_in_changes_between_members_as_percent_of_their_mean_size": 28.8}}}]}